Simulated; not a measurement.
{"formula": "MnSn2I6", "space_group": "P-31m", "property": "Mössbauer parameters", "of": {"nucleus": "119Sn"}, "method": {"name": "r²SCAN+rVV10", "program": "dft", "known_error": "In our tests its isomer shifts missed 27 measured ones by 0.12 mm/s on average, and its splittings were typically a quarter off, and too large for tin(II)."}, "notes": ["The parameters are for atoms at rest. Velocities are for the γ ray of 23.87 keV. They are calculated without the U, on the structure and in the magnetic order that r²SCAN+U+rVV10 gave. The splitting has the sign of eQVzz, for the excited level's tabulated quadrupole moment Q of −132 mb (Stone, IAEA, INDC(NDS)-0833, 2021).", "The hyperfine field rests on the calculated magnetic order, leaves out its orbital and dipolar parts, and isn't given as a value. At Sb in Pd₂MnSb it was 15% too large (Phys. Rev. C 13, OSTI 7362589).", "The isomer shift is against CaSnO₃ or SnO₂, from the density at the nucleus by a straight line that is fitted to the measured shifts of 27 sites. How well it ranks similar crystals hasn't been tested.", "Spin–orbit coupling is left out, which can move the gradients at and beside Sn and I. In our tests it moved some heavy elements' by next to nothing, and Bi's in Bi₂Se₃ by over half.", "The gradients are those of the magnetic state, whose order, uneven filling of the orbitals or slight distortion can give a site a gradient or an asymmetry that the structure's symmetry forbids.", "The remaining notes are on the crystal's structure and ground state.", "In our tests on five chlorides and bromides, the gap in r²SCAN with a U was up to 1.5 eV too narrow.", "With spin–orbit coupling a gap in r²SCAN+U+rVV10 is usually too narrow, so it needn't be nearer the real one than the gap without.", "r²SCAN+U+rVV10 can choose the wrong magnetic order, or give one to a crystal that really has none."], "caution": "The crystal's structure or ground state is in some doubt; see the notes after the results.", "structure": {"cell": {"a": 7.619, "c": 6.951}, "sites": [["Mn", "1a", 0, 0, 0], ["Sn", "2c", "1/3", "2/3", 0], ["I", "6k", 0.3101, 0, 0.2536]], "relaxed_in": "r²SCAN+U+rVV10 (U = 1.7 eV on Mn)", "starting_structure": "a calculated one from the Alexandria database"}, "values": {"sites": {"Sn": {"isomer_shift_mm_per_s": 4.05, "quadrupole_splitting_mm_per_s": -0.09, "Vzz_1e21_V_per_m2": 1.07, "asymmetry": 0.01, "Vzz_axis": "along c", "contact_hyperfine_field_T": null}}}, "ground_state": {"method": "r²SCAN+U+rVV10", "program": "dft", "energy_above_hull_meV_per_atom": 10, "magnetic_order": "antiferromagnetic"}, "notes_on_the_results": {"notes": ["At Sn the calculation gives a contact hyperfine field of size 1.9 T.", "By Löwdin's projections, Sn's valence shell holds 1.98 s and 1.69 p electrons, of which the p orbital along the axis of Vzz holds 0.55 electrons, and the two across it 0.57 each on average. These counts move charge from anions to cations, so they compare only between sites with like neighbours, and to about 0.03 electron. In our tests an imbalance of under 0.2 electron followed the gradient poorly. In a few test crystals an s electron was worth about +3.6 mm/s of shift, and a p electron −0.4.", "The remaining notes are on the crystal's structure and ground state.", "The ground state's band edges weren't searched for again with spin–orbit coupling, so its gap with that may be too wide."]}, "run_times": {"this_property": ["r²SCAN+rVV10 single point, 2 runs (18 atoms, spin-polarised): 14 s (75 k-points) and 16 s (18 k-points) on 16 vCPUs.", "r²SCAN+rVV10 single point with electric field gradients (18 atoms, 75 k-points, spin-polarised): 34 s on 16 vCPUs (AMD EPYC).", "r²SCAN+rVV10 single point (18 atoms, 75 k-points, spin-polarised): 54 s on 16 vCPUs (AMD EPYC).", "Together these used 31 vCPU-minutes."]}}